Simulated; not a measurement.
{"formula": "LiTl2AgTe2", "space_group": "Ibam", "property": "spin–orbit splittings at the band edges", "method": {"name": "r²SCAN with spin–orbit coupling", "program": "dft", "known_error": "In our tests on 11 semiconductors with no atom heavier than tellurium, r²SCAN's split-off energies were typically 5% under the measured ones (in Carrier and Wei, arXiv:cond-mat/0403409), while its gaps are usually too narrow, and its spin splittings have had only one test against measurement (Sakano et al., arXiv:1205.3005)."}, "notes": ["The bands, and so the gap, were made self-consistent with spin–orbit coupling, with no atom moved.", "The crystal has an inversion, which with time reversal keeps every level twofold, so no band's spins are split.", "Coordinates of k are in the reciprocal axes of the conventional cell.", "The remaining notes are on the crystal's structure and ground state.", "r²SCAN+rVV10 puts Cu's and Ag's filled d levels too high, so such a compound's gap is typically 0.6 to 1.1 eV too narrow, and can close.", "With spin–orbit coupling a gap in r²SCAN+rVV10 is usually too narrow, so it needn't be nearer the real one than the gap without."], "structure": {"cell": {"a": 6.598, "b": 15.728, "c": 6.585}, "sites": [["Li", "4a", 0, 0, 0.25], ["Tl", "8j", 0.2333, 0.3289, 0], ["Ag", "4b", 0.5, 0, 0.25], ["Te", "8j", 0.2386, 0.1047, 0]], "relaxed_in": "r²SCAN+rVV10", "starting_structure": "a calculated one from the Alexandria database"}, "values": {"r²SCAN_gap_without_the_coupling_eV": 0.96, "r²SCAN_gap_with_the_coupling_eV": 0.8, "valence_top_at": "near k = (0.4, 0, 0.4)", "conduction_bottom_at": "near k = (0.33, 0, 0)", "valence_spin_splitting_meV": 0, "valence_spin_splitting_coefficient_α_eV_Å": 0, "conduction_spin_splitting_meV": 0, "conduction_spin_splitting_coefficient_α_eV_Å": 0}, "ground_state": {"method": "r²SCAN+rVV10", "program": "dft", "energy_above_hull_meV_per_atom": 21, "magnetic_order": "none"}, "notes_on_the_results": {"notes": ["Without the coupling, neither edge is a threefold level that lies clear of the other bands, so no split-off energy is given."]}, "run_times": {"this_property": ["r²SCAN single point, 2 runs (12 atoms): 13 s (32 k-points) and 20 s (120 k-points) on 4 vCPUs (Intel Xeon).", "r²SCAN single point with band energies (12 atoms, 32 k-points, bands at 61 k-points): 11 s on 16 vCPUs (Intel Xeon).", "r²SCAN single point with band energies (12 atoms, 32 k-points, bands at 37 k-points): 28 s on 4 vCPUs (Intel Xeon).", "r²SCAN+SOC single point with band energies (12 atoms, 32 k-points, with a search for the band edges over many further k-points): 18 s on 16 vCPUs (Intel Xeon).", "Together these used 12 vCPU-minutes."]}}